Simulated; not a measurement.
{"material": "amorphous Si₆₁Al₃₉ oxynitride with 54% N", "family": "silicate glasses and oxynitrides", "design": {"base": "Si", "second": "Al", "second_percent": 39, "third": null, "third_percent": 0, "fourth": null, "fourth_percent": 0, "nitrogen": 54}, "nominal_atomic_percent": {"Al": 16.11, "N": 31.7, "O": 27.0, "Si": 25.19}, "method": "One cell of this glass, which learned potentials quenched from the melt and DFT then relaxed. One cell's values scatter about the glass's. Springs kept the hot anions from pairing. So fast a quench leaves more disorder than a real glass has, and the composition may really crystallise or unmix. VASP then calculated the cells in r²SCAN+rVV10 at one k-point, without spin. A cell counts as relaxed if no force is over 0.15 eV/Å. A learned potential proposes how the ions follow a strain or a field, and directions in which it slides are pinned. That can leave one cell's modulus a fifth too high. The moduli are Voigt's averages, an upper bound. Neighbours are counted within 1.32 times the cation's usual distance to its three nearest anions, and their means are over the cations. The mean bond length averages each kind of bond's median. The formation energy is from the elements' crystals and molecules, whose runs had their own cutoff and k-meshes, with no correction. The electrons' responses are plain r²SCAN's. The spectrum is of independent electrons on a finer mesh, with the empty bands raised by HSE06's shift. Tauc's line is fitted where α is 30,000 to 200,000 per cm, and no gap is given where it ends well below the cells' lowest transitions. The index is at 633 nm, from ε∞ in a finite field, with that spectrum's dispersion.", "check_against_measurements": {"summary": "Against measurements on dense films and bulk glasses of oxides and oxynitrides, this method's mean error, and its root-mean-square error in a change, were: density 1% low and 5% (45 cases); Young's modulus 18% low and 21% (29 cases); index 1% high and 3% (34 cases); dielectric constant κ 3% low and 37% (76 cases); Tauc gap 13% low and 23% (31 cases, and 1 with no value). Over amorphous materials of all sorts, they were 1% high and 2% for 50 bond lengths, and 1% high and 13% for 53 coordination numbers. No formation energy or thermal conductivity was compared.", "properties": {"density": {"bar": "met", "least_change_taken_as_resolved": "12%"}, "Young's modulus": {"bar": "missed, with an error in a change of 21% (23% among films), against a bar of 11% and 64% for predicting no change", "least_change_taken_as_resolved": "26%"}, "refractive index": {"bar": "missed, with an error in a change of 4.1% among films, against a bar of 3.5% and 19% for predicting no change", "least_change_taken_as_resolved": "7%"}, "dielectric constant κ": {"bar": "missed, with an error in a change of 37% (45% among films), against a bar of 15% and 90% for predicting no change", "least_change_taken_as_resolved": "45%"}, "Tauc gap": {"bar": "missed, with an error in a change of 23%, against a bar of 9% and 39% for predicting no change", "least_change_taken_as_resolved": "26%"}, "mean bond length": {"bar": "missed, with an error in a change of 2.7% among films, against a bar of 2% and 22% for predicting no change", "least_change_taken_as_resolved": "4%"}, "mean coordination number": {"bar": "missed, with an error in a change of 13% (15% among films), against a bar of 10% and 69% for predicting no change", "least_change_taken_as_resolved": "17%"}}}, "atoms_in_the_cell": {"Al": 16, "N": 32, "O": 28, "Si": 26}, "density_g_per_cm3": 2.933, "youngs_modulus_gpa": 177.213, "mean_coordination": 4.048, "mean_bond_length_angstrom": 1.745, "formation_energy_ev_per_atom": -1.971, "static_dielectric_constant": 7.726, "refractive_index": 1.836, "tauc_gap_ev": 5.159, "bulk_modulus_gpa": 130.271, "shear_modulus_gpa": 69.589, "electronic_dielectric_constant": 3.296, "hse06_gap_between_levels_at_gamma_ev": 4.49, "failures": [], "structure_from_the_learned_potential": {"cubic_cell_side_angstrom": 10.521, "positions_angstrom": {"Al": [[0.628, 8.355, 9.479], [0.612, 4.034, 4.723], [0.644, 2.698, 9.044], [4.427, 2.345, 1.95], [6.969, 10.004, 8.037], [5.078, 3.686, 8.528], [4.003, 0.224, 4.461], [4.154, 5.732, 6.362], [2.984, 5.216, 3.246], [10.281, 6.511, 5.033], [8.168, 1.87, 9.648], [5.087, 6.46, 9.273], [6.934, 6.777, 1.898], [9.454, 2.125, 3.082], [3.255, 3.003, 5.668], [4.131, 10.168, 1.805]], "N": [[8.719, 7.515, 5.41], [3.301, 10.506, 8.771], [0.007, 5.362, 3.65], [2.445, 6.312, 6.939], [6.701, 3.734, 7.716], [5.41, 10.122, 7.052], [0.527, 1.511, 7.558], [3.522, 8.941, 0.578], [3.89, 8.872, 3.791], [3.366, 1.196, 5.899], [1.688, 7.034, 10.216], [0.995, 8.67, 7.672], [10.073, 10.243, 6.147], [8.823, 3.668, 2.245], [4.5, 7.984, 8.539], [5.957, 10.19, 1.867], [4.388, 6.379, 0.477], [3.9, 4.089, 2.169], [6.421, 7.169, 3.599], [6.872, 6.158, 9.385], [2.447, 6.889, 2.449], [0.711, 4.621, 8.832], [10.423, 2.345, 4.68], [5.566, 7.357, 5.961], [10.108, 9.045, 1.154], [9.657, 7.065, 9.815], [7.45, 8.135, 0.762], [10.372, 10.024, 9.407], [6.298, 2.457, 1.749], [8.054, 1.048, 3.375], [8.026, 0.466, 0.53], [7.825, 3.612, 10.11]], "O": [[5.627, 0.711, 4.396], [3.61, 1.006, 2.901], [7.617, 10.107, 5.569], [0.28, 5.124, 6.138], [2.361, 3.947, 4.402], [4.518, 5.274, 8.058], [7.787, 0.951, 8.268], [6.455, 5.074, 1.506], [1.319, 7.714, 4.96], [0.245, 5.021, 0.916], [7.864, 8.458, 8.122], [7.178, 2.45, 5.472], [5.897, 9.825, 9.696], [4.841, 3.972, 5.799], [9.532, 9.332, 3.745], [1.519, 9.525, 3.063], [2.324, 3.669, 6.984], [7.185, 5.173, 5.385], [3.319, 8.762, 6.287], [4.358, 2.066, 8.353], [4.082, 1.216, 0.545], [8.685, 5.609, 7.91], [2.109, 2.362, 9.876], [3.936, 6.169, 4.507], [4.922, 3.83, 10.238], [9.923, 1.888, 10.124], [8.825, 6.46, 1.879], [10.391, 0.83, 1.965]], "Si": [[8.976, 9.242, 5.268], [0.52, 5.801, 10.041], [7.57, 4.692, 8.798], [7.118, 0.968, 4.771], [6.543, 3.812, 6.06], [10.492, 1.357, 5.996], [0.257, 10.254, 7.777], [9.089, 7.763, 0.792], [2.961, 7.286, 0.816], [9.813, 0.271, 0.298], [1.987, 7.88, 6.608], [4.907, 7.534, 4.27], [4.089, 0.657, 7.33], [0.002, 9.782, 2.583], [6.826, 9.661, 0.54], [2.291, 8.166, 3.55], [7.148, 6.801, 5.149], [9.782, 5.073, 2.204], [4.204, 9.275, 9.568], [7.398, 3.662, 1.262], [1.461, 4.996, 7.346], [7.031, 0.973, 2.046], [3.357, 1.451, 9.653], [8.212, 6.992, 8.725], [4.807, 8.543, 6.988], [4.783, 4.836, 0.969]]}}, "structure_relaxed_by_dft": {"cubic_cell_side_angstrom": 10.523, "positions_angstrom": {"Al": [[0.632, 8.341, 9.473], [0.617, 4.037, 4.729], [0.647, 2.701, 9.058], [4.422, 2.347, 1.948], [6.982, 10.013, 8.011], [5.073, 3.686, 8.514], [4.001, 0.225, 4.463], [4.14, 5.727, 6.358], [2.986, 5.218, 3.247], [10.284, 6.514, 5.039], [8.173, 1.868, 9.65], [5.086, 6.464, 9.27], [6.917, 6.776, 1.877], [9.453, 2.123, 3.092], [3.258, 2.999, 5.667], [4.134, 10.171, 1.803]], "N": [[8.721, 7.517, 5.419], [3.297, 10.518, 8.772], [0.004, 5.367, 3.652], [2.444, 6.321, 6.953], [6.706, 3.73, 7.71], [5.407, 10.131, 7.046], [0.527, 1.52, 7.573], [3.522, 8.947, 0.581], [3.897, 8.875, 3.788], [3.35, 1.189, 5.897], [1.685, 7.033, 10.228], [0.984, 8.673, 7.672], [10.072, 10.25, 6.17], [8.814, 3.666, 2.252], [4.5, 7.992, 8.543], [5.959, 10.183, 1.862], [4.402, 6.392, 0.483], [3.891, 4.09, 2.159], [6.418, 7.166, 3.59], [6.87, 6.159, 9.367], [2.456, 6.893, 2.451], [0.717, 4.619, 8.841], [10.429, 2.345, 4.682], [5.57, 7.363, 5.961], [10.08, 9.052, 1.176], [9.661, 7.068, 9.814], [7.444, 8.131, 0.738], [10.418, 10.024, 9.441], [6.297, 2.456, 1.764], [8.06, 1.03, 3.378], [8.027, 0.464, 0.53], [7.816, 3.61, 10.113]], "O": [[5.627, 0.712, 4.391], [3.611, 1.001, 2.897], [7.617, 10.108, 5.58], [0.286, 5.125, 6.143], [2.365, 3.946, 4.403], [4.531, 5.284, 8.045], [7.816, 0.947, 8.265], [6.451, 5.07, 1.494], [1.324, 7.719, 4.958], [0.236, 5.019, 0.921], [7.872, 8.464, 8.114], [7.194, 2.451, 5.467], [5.895, 9.84, 9.687], [4.847, 3.96, 5.796], [9.557, 9.338, 3.775], [1.524, 9.522, 3.051], [2.346, 3.683, 6.984], [7.193, 5.17, 5.369], [3.318, 8.763, 6.292], [4.348, 2.075, 8.337], [4.096, 1.215, 0.54], [8.695, 5.607, 7.91], [2.114, 2.372, 9.891], [3.929, 6.172, 4.515], [4.911, 3.84, 10.221], [9.928, 1.887, 10.136], [8.812, 6.452, 1.869], [10.394, 0.832, 1.973]], "Si": [[8.982, 9.244, 5.289], [0.52, 5.797, 10.049], [7.572, 4.687, 8.793], [7.12, 0.964, 4.771], [6.55, 3.813, 6.052], [10.497, 1.361, 6.006], [0.261, 10.267, 7.8], [9.081, 7.761, 0.789], [2.966, 7.292, 0.817], [9.818, 0.269, 0.313], [1.982, 7.885, 6.611], [4.908, 7.537, 4.273], [4.082, 0.654, 7.326], [10.523, 9.782, 2.595], [6.824, 9.663, 0.531], [2.299, 8.169, 3.55], [7.151, 6.803, 5.143], [9.773, 5.071, 2.21], [4.202, 9.283, 9.571], [7.394, 3.658, 1.263], [1.466, 4.999, 7.356], [7.025, 0.965, 2.057], [3.361, 1.46, 9.655], [8.214, 6.994, 8.726], [4.806, 8.55, 6.991], [4.774, 4.835, 0.962]]}}, "run_times": ["melt and quench on the learned potential PET-MAD-S 1.6 (with VASP's single points, to correct its pressure), 6 runs (99 to 104 atoms): 3,197 to 7,236 s each on 4 vCPUs (AMD EPYC, Intel Xeon).", "r²SCAN+rVV10 relaxation in VASP, 6 runs (99 to 104 atoms): 175 to 332 s each on 16 vCPUs (AMD EPYC, Intel Xeon).", "r²SCAN response to a field in VASP, 4 runs (99 to 104 atoms): 407 to 965 s each on 16 vCPUs (AMD EPYC, Intel Xeon).", "r²SCAN+rVV10 force constants in VASP, 4 runs (99 to 104 atoms): 451 to 837 s each on 16 vCPUs (AMD EPYC).", "r²SCAN+rVV10 elastic constants in VASP, 6 runs (99 to 104 atoms): 458 to 813 s each on 16 vCPUs (AMD EPYC, Intel Xeon).", "HSE06 levels in VASP, 4 runs (99 to 104 atoms): 74 to 131 s each on 16 vCPUs (AMD EPYC, Intel Xeon).", "r²SCAN optical spectrum in VASP, 4 runs (99 to 104 atoms): 268 to 602 s each on 16 vCPUs (AMD EPYC, Intel Xeon)."]}